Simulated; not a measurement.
{"formula": "Ba2Al2Sn5", "space_group": "P4/mmm", "property": "relaxed structure and formation energy", "method": {"name": "r²SCAN", "program": "dft", "known_error": "On alloys and other crystals with few anions or none in our tests, it missed measured formation enthalpies by 0.05 eV per atom and volumes by 1.5% on average. Its competing phases and elements may have used any of our builds. Put on one zero, their energies agreed within 0.13 meV per atom in nine of ten, but about one magnetic run in fifty ended in another state."}, "notes": ["A learned potential took the relaxation's first steps, and DFT finished it. No distortion of lower symmetry was looked for, except any that an order of spins or orbitals brings, so the crystal may be unstable against one.", "The values with spin–orbit coupling rest on a further run, with no atom moved. All the others leave it out.", "The hull is built from a list of measured and predicted phases of these elements, in the same method. Most of those were relaxed by a learned potential and then loosely by DFT, which in a few left the potential's cell as it was.", "The states at the Fermi level are averaged over about 0.1 eV.", "A label such as Ba1 counts that element's sites, in the structure's order.", "The formation energy is relative to bcc Ba, fcc Al and grey Sn.", "Our list of phases has no other structure of this formula, so none was compared.", "r²SCAN puts grey tin, the reference for Sn, about 0.1 eV per atom too far below white tin, the metal (against the real difference in Mehl et al., arXiv:2010.07168). So a metal's formation energy can be about 0.1 eV too high for each Sn atom, as our fit to measured intermetallics also finds, with a wide scatter. That changes its energy above the hull only where elemental Sn is a competing phase."], "values": {"formation_energy_eV_per_atom": -0.331, "energy_above_hull_meV_per_atom": 133, "cohesive_energy_eV_per_atom": 3.39, "band_gap_eV": 0.0, "states_at_fermi_level_per_eV_per_atom": 0.45, "unenhanced_sommerfeld_coefficient_mJ_per_K2_per_mol_of_atoms": 1.07, "density_g_per_cm3": 5.88, "volume_Å3_per_atom": 28.92, "magnetic_order": "none", "formation_energy_with_spin_orbit_eV_per_atom": -0.331, "band_gap_with_spin_orbit_eV": 0.0, "states_at_fermi_level_with_spin_orbit_per_eV_per_atom": 0.46, "dimensions_of_bonding": 3, "is_polar": false, "nearest_neighbours_Å": {"Al–Al": 2.63, "Al–Sn": 2.88, "Ba–Sn": 3.49, "Ba–Al": 3.73}, "neighbours": {"Ba1": "12 Sn (4 at 3.49 and 8 at 3.55 Å) [cuboctahedron]", "Ba2": "8 Al at 3.73 Å and 8 Sn at 3.73 Å", "Al": "1 Al at 2.63 Å, 4 Sn at 2.88 Å and 4 Ba at 3.73 Å", "Sn1": "4 Ba at 3.49 Å and 8 Sn at 3.55 Å", "Sn2": "2 Al at 2.88 Å (118° apart), 6 Sn (4 at 3.49 and 2 at 3.55 Å) and 4 Ba (2 at 3.55 and 2 at 3.73 Å) [distorted cuboctahedron]"}, "lowest_mixture_of_other_formulas": [{"formula": "BaSn2", "space_group": "P-3m1", "share_of_atoms": 0.667, "formation_energy_eV_per_atom": -0.696, "structure_is_from": "the Materials Project"}, {"formula": "Al", "share_of_atoms": 0.222}, {"formula": "Sn", "share_of_atoms": 0.111}], "energy_above_that_mixture_meV_per_atom": 133}, "structure": {"cell": {"a": 4.93, "c": 10.709}, "sites": [["Ba", "1a", 0, 0, 0], ["Ba", "1b", 0, 0, 0.5], ["Al", "2h", 0.5, 0.5, 0.3771], ["Sn", "1c", 0.5, 0.5, 0], ["Sn", "4i", 0, 0.5, 0.2383]], "relaxed_in": "r²SCAN", "before_relaxation": {"source": "a calculated one from the Alexandria database", "space_group": "P4/mmm", "cell": {"a": 4.931, "c": 10.839}, "sites": [["Ba", "1a", 0, 0, 0], ["Ba", "1b", 0, 0, 0.5], ["Al", "2h", 0.5, 0.5, 0.3796], ["Sn", "1c", 0.5, 0.5, 0], ["Sn", "4i", 0, 0.5, 0.2371]]}}, "notes_on_the_results": {"notes": ["No lower state came from starting with parallel or opposed spins."]}, "run_times": {"relaxation_and_ground_state": ["The learned potential PET-MAD, first guess at the structure, which DFT may not use (9 atoms): 12 s on 4 vCPUs (AMD EPYC).", "r²SCAN single point, 7 runs: from 16 s (9 atoms, 128 k-points, light settings) to 28 s (9 atoms, 75 k-points, spin-polarised) on 4 vCPUs (Intel Xeon), summing to 2.3 min.", "r²SCAN single point, 2 runs (18 atoms, spin-polarised, light settings): 13 s (75 k-points) and 19 s (64 k-points) on 16 vCPUs (Intel Xeon).", "r²SCAN relaxation (9 atoms, 144 k-points, 4 steps): 22 s on 4 vCPUs (Intel Xeon).", "r²SCAN relaxation (9 atoms, 384 k-points, 4 steps): 13 s on 16 vCPUs (Intel Xeon).", "r²SCAN single point with band energies (9 atoms, 192 k-points, bands at 104 k-points): 13 s on 16 vCPUs (Intel Xeon).", "r²SCAN single point with density of states (9 atoms, 72 k-points, 576-point k-mesh for the density of states): 33 s on 4 vCPUs (Intel Xeon).", "r²SCAN+SOC single point with density of states (9 atoms, 72 k-points, 576-point k-mesh for the density of states): 30 s on 16 vCPUs (Intel Xeon).", "Together these used 37 vCPU-minutes."]}}